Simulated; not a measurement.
{"formula": "GaZr3N2", "space_group": "P6_3/mmc", "property": "relaxed structure and formation energy", "method": {"name": "r²SCAN", "program": "dft", "known_error": "On compounds other than oxides and halides in our tests, it missed measured formation enthalpies by 0.06 eV per atom and volumes by 1.6% on average. Its competing phases and elements may have used any of our builds. Put on one zero, their energies agreed within 0.13 meV per atom in nine of ten, but about one magnetic run in fifty ended in another state."}, "notes": ["A learned potential took the relaxation's first steps, and DFT finished it. No distortion of lower symmetry was looked for, except any that an order of spins or orbitals brings, so the crystal may be unstable against one.", "The hull is built from a list of measured and predicted phases of these elements, in the same method. Most of those were relaxed by a learned potential and then loosely by DFT, which in a few left the potential's cell as it was.", "In our tests the cohesive energies of 22 transition metals missed by 0.4 eV per atom on average, and a compound carries its elements' errors in proportion.", "The states at the Fermi level are averaged over about 0.1 eV.", "A label such as Zr1 counts that element's sites, in the structure's order.", "The formation energy is relative to α-Ga, ω-Zr (lower in r²SCAN than its usual form) and N₂ molecules.", "Our list of phases has no other structure of this formula, so none was compared."], "values": {"formation_energy_eV_per_atom": -1.478, "energy_above_hull_meV_per_atom": 65, "cohesive_energy_eV_per_atom": 6.39, "band_gap_eV": 0.0, "states_at_fermi_level_per_eV_per_atom": 0.46, "unenhanced_sommerfeld_coefficient_mJ_per_K2_per_mol_of_atoms": 1.08, "density_g_per_cm3": 6.99, "volume_Å3_per_atom": 14.71, "magnetic_order": "none", "dimensions_of_bonding": 3, "is_polar": false, "nearest_neighbours_Å": {"Zr–N": 2.28, "Ga–Zr": 2.91}, "neighbours": {"Ga": "6 Zr at 2.91 Å and 6 Ga at 3.24 Å [anticuboctahedron]", "Zr1": "6 N at 2.28 Å and 12 Zr (6 at 3.23 and 6 at 3.24 Å) [ZrN₆ octahedron]", "Zr2": "3 N at 2.29 Å, 3 Ga at 2.91 Å and 9 Zr (3 at 3.23 and 6 at 3.24 Å)", "N": "6 Zr (3 at 2.28 and 3 at 2.29 Å) [NZr₆ octahedron]"}, "lowest_mixture_of_other_formulas": [{"formula": "ZrN", "space_group": "P6_3/mmc", "share_of_atoms": 0.667, "formation_energy_eV_per_atom": -1.953, "structure_is_from": "our own calculations"}, {"formula": "ZrGa", "space_group": "I4_1/amd", "share_of_atoms": 0.333, "formation_energy_eV_per_atom": -0.724, "structure_is_from": "the Materials Project"}], "energy_above_that_mixture_meV_per_atom": 65}, "structure": {"cell": {"a": 3.24, "c": 19.42}, "sites": [["Ga", "2b", 0, 0, 0.25], ["Zr", "2a", 0, 0, 0], ["Zr", "4f", "1/3", "2/3", 0.1355], ["N", "4f", "1/3", "2/3", 0.5675]], "relaxed_in": "r²SCAN", "before_relaxation": {"source": "a calculated one from the Open Quantum Materials Database", "space_group": "P6_3/mmc", "cell": {"a": 3.248, "c": 19.47}, "sites": [["Ga", "2b", 0, 0, 0.25], ["Zr", "2a", 0, 0, 0], ["Zr", "4f", "1/3", "2/3", 0.1357], ["N", "4f", "1/3", "2/3", 0.5686]]}}, "notes_on_the_results": {"notes": ["Through its 6 N, Zr1 shares edges with 12 Zr, and corners with 6 Zr (Zr–N–Zr 180°). Through its 3 N, Zr2 shares edges with 3 Zr, and corners with 9 Zr (Zr–N–Zr 90 to 180°). That count leaves out Ga.", "The ZrN in the mixture lies 16 meV per atom below a measured form, which is in space group Fm-3m (COD 1538058).", "No lower state came from starting with parallel or opposed spins."]}, "run_times": {"relaxation_and_ground_state": ["The learned potential PET-MAD, first guess at the structure, which DFT may not use (12 atoms): 13 s on 4 vCPUs (AMD EPYC).", "r²SCAN single point, 10 runs (12 atoms): from 6 s (242 k-points, light settings) to 82 s (242 k-points, spin-polarised, light settings) on 4 vCPUs (AMD EPYC), summing to 3.6 min.", "r²SCAN single point, 2 runs (24 atoms, 144 k-points, spin-polarised, light settings): 21 to 22 s each on 16 vCPUs (AMD EPYC).", "r²SCAN relaxation, 2 runs (12 atoms): 8 s (675 k-points, 5 steps) and 11 s (288 k-points, 6 steps) on 16 vCPUs (AMD EPYC).", "r²SCAN single point with band energies (12 atoms, 288 k-points, bands at 138 k-points): 7 s on 16 vCPUs (AMD EPYC).", "Together these used 34 vCPU-minutes."]}}